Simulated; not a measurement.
{"material": "amorphous Ta₆₀Nb₃₃Zr₇ oxide", "nominal_atomic_percent": {"Nb": 9.52, "O": 71.14, "Ta": 17.32, "Zr": 2.02}, "how_its_cells_were_made": "The learned potential PET-MAD-S 1.6 cooled 6 melts of about 102 atoms (starting temperature 4000 to 4500 K) at 87 to 99 K/ps, with its pressure corrected to DFT's, to 45% of their starting temperature, and then to 300 K in a few ps. VASP, in r²SCAN+rVV10 without spin, then relaxed each glass's atoms and volume at 0 K. Springs kept the hot anions from pairing. So fast a quench leaves more disorder than a real glass has, and the composition may really crystallise or unmix.", "cell": "Number 6 of 6. One cell's values scatter about the glass's.", "atoms_in_the_cell": {"Nb": 10, "O": 74, "Ta": 18, "Zr": 2}, "structure": {"method": "A learned potential's quench, last relaxed in r²SCAN+rVV10 by our DFT code.", "cubic_cell_side_angstrom": 11.601, "positions_angstrom": {"Nb": [[7.56, 9.38, 2.71], [2.82, 0.67, 11.21], [8.35, 0.63, 9.59], [10.04, 1.95, 1.27], [6.97, 10.47, 7.52], [1.03, 9.18, 7.53], [11.22, 7.54, 10.16], [10.78, 3.1, 8.33], [0.7, 5.33, 3.32], [4.13, 5.5, 9.2]], "O": [[1.59, 6.76, 3.95], [5.78, 4.24, 2.38], [8.68, 8.04, 3.57], [4.41, 10.46, 2.82], [4.17, 1.81, 2.37], [9.9, 1.44, 5.19], [5.57, 1.67, 7.02], [11.45, 8.69, 4.26], [1.75, 10.63, 3.89], [0.47, 7.57, 8.52], [10.89, 9.29, 6.77], [11.46, 5.96, 11.04], [8.18, 5.84, 2.03], [3.54, 6.18, 7.63], [6.92, 11.2, 5.68], [11.01, 3.01, 0.1], [10.92, 9.02, 11.32], [6.81, 5.9, 4.36], [8.43, 0.04, 7.66], [6.91, 9.05, 9.04], [3.25, 4.53, 3.34], [8.84, 0.79, 11.51], [10.44, 3.77, 6.65], [2.35, 2.7, 0.39], [10.57, 5.87, 3.2], [8.9, 4.2, 4.47], [4.83, 6.73, 2.43], [9.29, 4.18, 9.21], [0.59, 4.03, 4.68], [8.94, 9.93, 1.48], [0.74, 10.37, 9.01], [3.73, 9.16, 5.04], [1.87, 8.12, 6.12], [9.42, 7.53, 9.25], [2.75, 4.9, 10.23], [10.7, 2.81, 2.86], [4.2, 6.65, 5.14], [9.41, 6.85, 5.6], [5.07, 4.01, 5.26], [8.37, 3.0, 1.31], [9.86, 1.62, 9.15], [1.28, 1.03, 10.21], [9.13, 10.31, 4.56], [6.5, 8.8, 1.38], [6.89, 4.68, 11.05], [0.39, 1.68, 7.59], [3.2, 10.63, 10.28], [3.28, 1.19, 8.46], [9.03, 0.82, 2.7], [6.87, 11.08, 3.3], [7.44, 3.8, 7.25], [5.98, 8.79, 3.86], [6.39, 11.56, 9.09], [7.2, 2.29, 9.66], [9.08, 10.49, 10.0], [5.24, 3.87, 8.96], [5.22, 9.91, 6.71], [8.18, 8.94, 6.8], [4.15, 0.38, 4.73], [4.5, 7.12, 10.01], [1.68, 8.03, 10.69], [2.72, 8.47, 2.59], [4.49, 1.47, 10.93], [4.15, 8.81, 0.36], [2.51, 11.54, 1.28], [11.08, 0.3, 0.92], [5.9, 7.49, 7.1], [1.82, 10.83, 6.83], [7.03, 6.03, 8.82], [7.25, 2.03, 4.64], [1.31, 4.63, 1.65], [3.16, 8.71, 8.26], [1.78, 1.84, 3.22], [0.5, 3.93, 9.22]], "Ta": [[8.4, 0.49, 4.35], [1.85, 8.72, 4.25], [9.88, 8.71, 5.27], [4.58, 8.57, 2.13], [8.62, 6.07, 3.96], [10.44, 3.18, 4.76], [2.99, 0.25, 3.16], [6.36, 2.94, 5.99], [4.89, 5.47, 3.9], [7.78, 7.68, 8.25], [7.45, 4.21, 9.2], [5.3, 10.47, 4.74], [3.28, 8.69, 10.25], [7.23, 4.44, 1.27], [2.82, 3.03, 2.24], [1.56, 0.45, 8.3], [9.95, 10.61, 0.11], [4.19, 7.92, 6.66]], "Zr": [[1.0, 4.19, 11.19], [5.16, 1.72, 9.06]]}}, "density": {"method": "The volume that VASP's r²SCAN+rVV10 gave after the learned potential's quench.", "known_error": "It was 4% from the measured density (root mean square) in 45 oxide glasses and dense films.", "g_per_cm3": 5.91}, "thermal_conductivity": {"method": "Calculated by the harmonic theory of Allen and Feldman, in r²SCAN+rVV10 without spin, by our plane-wave PAW DFT code. That relaxed the cell's atoms again at its volume, to 0.003 eV/Å, and found its force constants by perturbation theory, at 500 eV and Γ. They were interpolated to 4×4×4 wavevectors, with the long-ranged forces of the Born charges. A mode's diffusivity sums its couplings to the others by the heat flux, and we gave that sum's delta function a Gaussian's standard deviation of 1 meV, which is four spacings of the lower half of the modes. The modes have Bose–Einstein statistics, and the structure is frozen at every temperature. Anharmonicity, the long free paths of sound waves, any electrons' heat and a film's interfaces are left out.", "known_error": "It usually reads low, and it failed its check on films. For about 55 bulk oxide glasses at room temperature, it gave a median 0.8 of the measured value, and 0.65 to 1.1 for eight in ten. About a quarter of those were measured as diffusivities, which we multiplied by our own heat capacities. For 19 oxide and nitride films the median was 0.8 too, but that range was 0.5 to 1.6, and it predicted the changes between one laboratory's films no better than assuming none. In–Zn and In–Ga–Zn oxides read 0.45 to 0.75, and no oxide of Hf or Zr could be checked. Other temperatures are nearly unchecked, and the cold values can be much lower still, as Si₃N₄'s was at 100 K.", "at_300_k_w_per_m_k": 0.65, "along_x_y_and_z_at_300_k_w_per_m_k": [0.612, 0.715, 0.623], "by_temperature_w_per_m_k": {"100 K": 0.359, "150 K": 0.473, "200 K": 0.552, "250 K": 0.608, "300 K": 0.65, "400 K": 0.706, "500 K": 0.738, "600 K": 0.759}}, "dielectric_response": {"method": "Perturbation theory in r²SCAN+rVV10 by our DFT code, on a shifted 2×2×2 mesh, with the ions' part from the harmonic modes at Γ. One soft mode can dominate that part in a cell.", "known_error": "These weren't themselves checked against measurements. In 356 oxide cells both constants were a median 2% above those of a method in VASP, whose static constant erred by about 25% against measured oxides. That one was 1.6 to 1.8 times too high for five of nine films with much La or Zr, and only 0.4 to 0.6 of the four highest measured constants, those of Nb₂O₅, SrTa₂O₆, LaLuO₃ and a bismuth borate.", "electronic_dielectric_constant": 4.11, "static_dielectric_constant": 18.4, "mean_born_charges_e": {"Nb": 5.92, "O": -2.46, "Ta": 6.12, "Zr": 6.31}}, "run_times": ["r²SCAN+rVV10 relaxation, perturbation theory with a field and Allen–Feldman sums in our DFT code (104 atoms): 642 s on 16 vCPUs (AMD EPYC)."]}